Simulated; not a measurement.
{"formula": "Sc3Ni4As4", "space_group": "Pm", "property": "relaxed structure and formation energy", "method": {"name": "r²SCAN", "program": "dft", "known_error": "On compounds other than oxides and halides in our tests, it missed measured formation enthalpies by 0.06 eV per atom and volumes by 1.6% on average. Its competing phases and elements may have used any of our builds. Put on one zero, their energies agreed within 0.13 meV per atom in nine of ten, but about one magnetic run in fifty ended in another state."}, "notes": ["A learned potential took the relaxation's first steps, and DFT finished it. No distortion of lower symmetry was looked for, except any that an order of spins or orbitals brings, so the crystal may be unstable against one.", "The hull is built from a list of measured and predicted phases of these elements, in the same method. Most of those were relaxed by a learned potential and then loosely by DFT, which in a few left the potential's cell as it was.", "In our tests the cohesive energies of 22 transition metals missed by 0.4 eV per atom on average, and a compound carries its elements' errors in proportion.", "The states at the Fermi level are averaged over about 0.1 eV.", "A label such as Sc1 counts that element's sites, in the structure's order.", "The formation energy is relative to hcp Sc (ferromagnetic in r²SCAN, unlike the real metal; the moments lower that metal by about 40 meV per Sc atom), ferromagnetic fcc Ni and black As (not its usual form)."], "values": {"formation_energy_eV_per_atom": -0.897, "energy_above_hull_meV_per_atom": 69, "cohesive_energy_eV_per_atom": 4.73, "band_gap_eV": 0.0, "states_at_fermi_level_per_eV_per_atom": 0.63, "unenhanced_sommerfeld_coefficient_mJ_per_K2_per_mol_of_atoms": 1.47, "density_g_per_cm3": 6.31, "volume_Å3_per_atom": 16.0, "magnetic_order": "none", "dimensions_of_bonding": 3, "is_polar": true, "nearest_neighbours_Å": {"Ni–As": 2.32, "Sc–As": 2.68, "Sc–Ni": 2.7}, "neighbours": {"Sc1": "5 As (1 at 2.68, 2 at 2.74 and 2 at 2.80 Å), 6 Ni at 2.80 to 2.96 Å and 2 Sc at 3.34 and 3.37 Å [1 more As at 3.53 Å]", "Sc2": "5 As (4 at 2.78 and 1 at 2.79 Å), 6 Ni at 2.80 to 2.99 Å and 4 Sc (1 at 3.34, 1 at 3.37 and 2 at 3.39 Å) [1 more As at 3.33 Å]", "Sc3": "6 Ni at 2.70 to 3.10 Å, 6 As at 2.76 to 3.11 Å and 2 Sc at 3.39 Å [ScAs₆ octahedron, uneven bonds, angles 80 to 105°]", "Ni1": "4 As (2 at 2.32, 1 at 2.40 and 1 at 2.44 Å) and 4 Sc (2 at 2.70 and 2 at 2.80 Å) [NiAs₄ tetrahedron, angles 104 to 114°]", "Ni2": "4 As (2 at 2.35, 1 at 2.36 and 1 at 2.37 Å), 4 Sc (1 at 2.84, 1 at 2.97 and 2 at 3.10 Å) and 2 Ni at 2.89 Å [NiAs₄ tetrahedron, angles 95 to 115°]", "Ni3": "4 As (2 at 2.38, 1 at 2.43 and 1 at 2.47 Å), 2 Ni at 2.89 Å and 5 Sc (2 at 2.94, 1 at 2.95 and 2 at 2.99 Å)", "Ni4": "4 As (3 at 2.38 and 1 at 2.47 Å) and 5 Sc (1 at 2.80, 2 at 2.81 and 2 at 2.96 Å) [NiAs₄ tetrahedron, angles 102 to 118°]", "As1 and As2": "4 Ni at 2.36 to 2.44 Å and 3 Sc at 2.68 to 2.79 Å", "As3 and As4": "4 Ni at 2.32 to 2.47 Å and 5 Sc at 2.74 to 3.11 Å"}, "lowest_mixture_of_other_formulas": [{"formula": "ScNi4As2", "space_group": "P4_2/mnm", "share_of_atoms": 0.636, "formation_energy_eV_per_atom": -0.608, "structure_is_from": "the Materials Project"}, {"formula": "ScAs", "space_group": "Fm-3m", "share_of_atoms": 0.364, "formation_energy_eV_per_atom": -1.593, "structure_is_from": "the Materials Project"}], "energy_above_that_mixture_meV_per_atom": 69}, "structure": {"cell": {"a": 6.42, "b": 3.909, "c": 7.019, "beta": 92.24}, "sites": [["Sc", "1a", 0, 0, 0], ["Sc", "1a", 0.496, 0, 0.8614], ["Sc", "1b", 0.5135, 0.5, 0.4675], ["Ni", "1a", 0.3621, 0, 0.2356], ["Ni", "1a", 0.8592, 0, 0.612], ["Ni", "1b", 0.168, 0.5, 0.7334], ["Ni", "1b", 0.6761, 0.5, 0.1028], ["As", "1a", 0.2181, 0, 0.5464], ["As", "1a", 0.7398, 0, 0.2891], ["As", "1b", 0.2921, 0.5, 0.0656], ["As", "1b", 0.7886, 0.5, 0.7832]], "relaxed_in": "r²SCAN", "before_relaxation": {"source": "a calculated one from the Open Quantum Materials Database", "space_group": "Pm", "cell": {"a": 6.398, "b": 3.883, "c": 7.152, "beta": 91.64}, "sites": [["Sc", "1a", 0, 0, 0], ["Sc", "1a", 0.4922, 0, 0.8557], ["Sc", "1b", 0.5286, 0.5, 0.4753], ["Ni", "1a", 0.3831, 0, 0.2317], ["Ni", "1a", 0.8658, 0, 0.6151], ["Ni", "1b", 0.1734, 0.5, 0.7314], ["Ni", "1b", 0.6712, 0.5, 0.11], ["As", "1a", 0.2266, 0, 0.5395], ["As", "1a", 0.7594, 0, 0.2961], ["As", "1b", 0.2875, 0.5, 0.0665], ["As", "1b", 0.7897, 0.5, 0.791]]}}, "notes_on_the_results": {"notes": ["Through its 5 As, Sc1 shares edges with 4 Sc and 6 Ni, and corners with 10 Sc (Sc–As–Sc 116 to 138°) and 8 Ni. Through its 5 As, Sc2 shares edges with 6 Sc and 6 Ni, and corners with 6 Sc (Sc–As–Sc 105 to 138°) and 8 Ni. Through its 6 As, Sc3 shares faces with 3 Ni, edges with 4 Sc and 3 Ni, and corners with 8 Sc (Sc–As–Sc 105 to 136°) and 9 Ni. Through its 4 As, each Ni shares faces with 0 to 2 Sc, edges with 2 to 5 Sc and 2 Ni, and corners with 5 to 8 Sc and 8 Ni (Ni–As–Ni 110 to 126°).", "Another structure of this formula, one from OQMD in space group Immm, lies 53 meV per atom below the crystal. That structure has a formation energy of −0.950 eV per atom and 14.8 Å³ per atom, and is listed with 11 atoms in its primitive cell. On its own mesh of k-points, that structure's gap is zero in r²SCAN.", "No lower state came from starting with parallel or opposed spins."]}, "run_times": {"relaxation_and_ground_state": ["The learned potential PET-OMat, first guess at the structure, which DFT may not use (11 atoms): 11 s on 4 vCPUs (Intel Xeon).", "r²SCAN single point, 3 runs (11 atoms): from 27 s (180 k-points, light settings) to 40 s (48 k-points, spin-polarised) on 4 vCPUs (Intel Xeon), summing to 98 s.", "r²SCAN single point, 9 runs: from 8 s (11 atoms, 180 k-points, spin-polarised, light settings) to 59 s (22 atoms, 96 k-points, spin-polarised, light settings) on 16 vCPUs, summing to 3.0 min.", "r²SCAN relaxation (11 atoms, 216 k-points, 7 steps): 28 s on 16 vCPUs (Intel Xeon).", "r²SCAN single point with band energies (11 atoms, 240 k-points, bands at 361 k-points): 39 s on 16 vCPUs (Intel Xeon).", "Together these used 74 vCPU-minutes."]}}